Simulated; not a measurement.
{"formula": "La4NSeS2", "space_group": "P2/m", "property": "optical response and colour of a metal", "method": {"name": "r²SCAN", "program": "dft", "known_error": "In our tests on 21 metals, its reflectance near 633 nm missed the measured one by 4 percentage points in the median, but by 19 to 28 in copper, TiN and AuAl₂, and in an earlier test by 38 in VN."}, "notes": ["The spectrum is that of independent particles, without local fields or spin–orbit coupling. The free electrons' damping isn't calculated, but taken as 0.1 eV. The transitions between bands are smeared by 0.1 eV, and their lifetimes, which would smooth peaks and dips, are left out.", "A reflectance is a flat surface's at normal incidence, and the colour is that of its mirror reflection in daylight. They and ε are means over polarisations. The film is free-standing and has that mean ε, and the sunlight is AM1.5G. The sphere is far smaller than the wavelength, and a value for a range is a mean over photon energy. The dip is the lowest clear local minimum from 390 to 750 nm, and its place is only rough.", "r²SCAN misplaces the f levels of La, so the transitions from or to them are unreliable.", "The lowest plasmon is taken as the first energy at which ε₁ rises through zero with an ε₂ under 2, or under 5 if that zero is sharp. The strongest peak of energy loss can lie far higher."], "structure": {"cell": {"a": 7.087, "b": 4.059, "c": 7.231, "beta": 108.92}, "sites": [["La", "2m", 0.2399, 0, 0.7782], ["La", "2n", 0.2232, 0.5, 0.215], ["N", "1a", 0, 0, 0], ["Se", "1f", 0, 0.5, 0.5], ["S", "1e", 0.5, 0.5, 0], ["S", "1g", 0.5, 0, 0.5]], "relaxed_in": "r²SCAN", "starting_structure": "a calculated one from the Alexandria database"}, "values": {"unscreened_plasma_energy_of_free_electrons_eV": 3.01, "least_unscreened_plasma_energy_over_polarisations_eV": 2.64, "polarisation_of_plasmon_and_onset": "in the direction in which the crystal conducts best", "lowest_plasmon_eV": 2.06, "interband_onset_eV": null, "width_of_clear_window_above_plasmon_eV": 0.0, "reflectance_percent": {"450 nm": 16, "550 nm": 8, "633 nm": 36, "650 nm": 43}, "permittivity_at_633_nm": {"ε1": -1.0, "ε2": 2.0}, "dip_in_reflectance": {"wavelength_nm": 550, "reflectance_percent": 8}, "interband_ε2": {"0.5 eV": 49, "0.75 eV": 45, "1 eV": 18, "1.25 eV": 8.7, "1.5 eV": 4.5, "2 eV": 1.8, "3 eV": 2.8, "5 eV": 5.0}, "plasmonic_quality_−ε1/ε2_at_633_nm": 0.51, "colour_CIELAB": {"L*": 43, "a*": 33, "b*": -5, "C*": 33}, "sunlight_absorbed_by_an_opaque_piece_percent": 52, "daylight_through_a_10_nm_film_percent": 83, "width_of_hyperbolic_range_eV": 0.0, "absorption_of_a_small_sphere_in_water_um2_per_um3": {"400 to 700 nm": 21, "700 to 1350 nm": 19}, "mean_interband_ε2_from_800_to_2500_nm": 24}, "ground_state": {"method": "r²SCAN", "program": "dft", "energy_above_hull_meV_per_atom": 68, "magnetic_order": "none"}, "notes_on_the_results": {"notes": ["The free electrons' plasma energy is 3.01 eV (3.3 nearly perpendicular to the bc plane, 3.0 along b and 2.6 at 5° from c). The plasmon is given for light polarised in the direction in which the crystal conducts best. With the transitions between bands, the lowest plasmon lies at 2.06 eV, where that polarisation's ε₁ rises through zero and ε₂, with the free electrons' part, is 1.6.", "Up to 8 eV, the mean ε₂ of the transitions between bands has local peaks of 50 at 0.6 eV and 8.8 at 5.8 eV. For light polarised in the direction in which the crystal conducts best, the ε₂ of the transitions between bands is already over 1 at 0.3 eV, the lowest energy that is looked at, so no onset is given. It is over 1 at the plasmon, so no clear window, in which it would stay under 1, opens there.", "At 633 nm, by axis, ε is −1.5 + 1.8i along b, −0.85 + 1.8i at 3° from a and −0.64 + 2.4i nearly perpendicular to the ab plane. Depending on the polarisation, the reflectance runs from 29 to 45%, a contrast of 16 points.", "Between 0.5 and 5 eV, a small sphere of it in water absorbs with its most prominent peak at 1.79 eV, where its cross-section for each volume is 70 μm² per μm³ and ε is −2.8 + 2.0i for the polarisation that absorbs most. The sphere's plasmon needs ε₁ near −3.5 and a small ε₂.", "From 0.42 eV to 0.73 eV, ε₁ is negative for one polarisation and positive for another, and that is the widest of several such stretches. But to count as hyperbolic it has to be larger in size than ε₂ in both, and no such range is 0.05 eV wide. Within that stretch it comes nearest at 0.60 eV, where ε is −29 + 61i at 3° from a and 18 + 38i nearly perpendicular to the ab plane."]}, "run_times": {"this_property": ["r²SCAN single point with independent-particle optics (8 atoms, 324 k-points, 142 bands, k·p interpolation between the k-points): 2.0 min on 4 vCPUs (AMD EPYC)."]}}